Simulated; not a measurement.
{"formula": "K3NpF6", "space_group": "P2_1/c", "property": "orbital make-up of the electronic states", "method": {"name": "r²SCAN+U (U = 1 eV on Np), with Löwdin's projections of the states", "program": "dft", "known_error": "We haven't tested it with a U on an f shell, and without a U another choice of orbitals often changes a share by 10 to 60% of itself, and typically moves a centre by 0.1 eV, or by 0.3 for an early metal's d and 0.7 for a metal's p."}, "notes": ["The DFT code projects the states on free atoms' orbitals, made orthogonal by Löwdin's method, and our own script averages over energy, so counts and shares are approximate.", "A shell's centre is the mean energy of the middle 80% of its filled states, over all its element's atoms, and its marks are the means around their 10% and 90% points. Its count includes its share of the bonds, so a formally empty shell has one too.", "What a shell has below the lowest energy that is counted, as in the 2s bands of N, O and F, is left out, so its count can be short.", "Energies are from the valence-band top, and states are counted down to −12 eV, or −17 for K 3p. A shell may have gaps between its marks, so its centre is a mean and needn't be a level. Weight in a distant band can pull a mark far out, and the centre too.", "The U lowers the filled states of the shell that it acts on and raises the empty ones, so these figures depend on its size.", "In reality the 5f states of Np are much changed by spin–orbit coupling and by correlation, which are left out, so their figures are only a rough guide.", "The shares of the highest filled and the lowest empty state are means over any states that are degenerate with them. Those within 0.3 eV can differ, since a flatter band nearby can outweigh that state.", "The d shell of Np is wide enough to take in part of the neighbours' states, so its weight in the filled states can be too high.", "The remaining notes are on the crystal's structure and ground state.", "The ground state's moments on neptunium are the spins alone, without the orbital moments that spin–orbit coupling brings. The real moments on neptunium, and their order, may be quite different, or they may vanish.", "With spin–orbit coupling a gap in r²SCAN+U is usually too narrow, so it needn't be nearer the real one than the gap without.", "r²SCAN+U can choose the wrong magnetic order, or give one to a crystal that really has none."], "caution": "Some of these results are doubtful; see the notes after them.", "structure": {"cell": {"a": 6.422, "b": 6.664, "c": 10.912, "beta": 122.73}, "sites": [["K", "2a", 0, 0, 0], ["K", "4e", 0.2107, 0.0576, 0.7387], ["Np", "2d", 0.5, 0, 0.5], ["F", "4e", 0.1539, 0.1835, 0.4411], ["F", "4e", 0.2293, 0.7291, 0.4115], ["F", "4e", 0.4013, 0.074, 0.2665]], "relaxed_in": "r²SCAN+U (U = 1 eV on Np)", "starting_structure": "a calculated one from the Alexandria database"}, "values": {"filled_shells": {"K 3p": {"electrons_per_atom": 6.0, "centre_eV": -14.36, "lower_mark_eV": -14.6, "upper_mark_eV": -14.0}, "Np 6d": {"electrons_per_atom": 0.9, "centre_eV": -6.17, "lower_mark_eV": -6.5, "upper_mark_eV": -5.9}, "Np 5f": {"electrons_per_atom": 4.2, "centre_eV": -0.25, "lower_mark_eV": -2.8, "upper_mark_eV": 0.0}, "F 2p": {"electrons_per_atom": 5.6, "centre_eV": -5.65, "lower_mark_eV": -6.3, "upper_mark_eV": -5.2}}, "shares_within_0.3_eV_of_the_valence_band_top_percent": {"Np 5f": 95, "F 2p": 5, "the rest": 1}, "shares_within_0.3_eV_of_the_conduction_band_bottom_percent": {"Np 6d": 2, "F 2p": 1, "the rest": 97}, "shares_of_the_highest_filled_state_percent": {"Np 5f": 94, "F 2p": 5, "the rest": 1}, "shares_of_the_lowest_empty_state_percent": {"Np 6d": 2, "the rest": 98}, "other_spins_edge_below_the_valence_band_top_eV": 5.01, "other_spins_edge_above_the_conduction_band_bottom_eV": 0.13, "top_and_bottom_have_opposite_spins": false}, "ground_state": {"method": "r²SCAN+U", "program": "dft", "energy_above_hull_meV_per_atom": 55, "magnetic_order": "ferromagnetic", "kind_of_order_is_decided_in_this_method": false}, "notes_on_the_results": {"notes": ["The highest energy at which K 3p holds most of the states is −14.00 eV, and the next band begins 7.40 eV above that.", "The rest of the states lies in shells that aren't named, such as most elements' outer s, or in no orbital, as between the atoms. At the conduction-band bottom it is so large that the named shells are a poor description. Most metals' empty p shells aren't projected on, so their neighbours' counts and shares take in part of that weight.", "The remaining notes are on the crystal's structure and ground state.", "The magnetic order is undecided, since the lowest states are too close to rank with confidence.", "The gap depends on the order: in r²SCAN+U and on the same k-points, another state, with opposed spins and no net moment, has a gap that is 0.06 eV wider.", "The electrons with a U may settle in several states, and this is the lowest that a search found in this cell."]}, "run_times": {"this_property": ["r²SCAN+U single point with density of states (20 atoms, 48 k-points, 486-point k-mesh for the density of states, spin-polarised): 3.3 min on 16 vCPUs (Intel Xeon)."]}}